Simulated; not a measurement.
{"title": "Diffusion of Pt through NiSi, by Si vacancies", "series": ["Guests in NiSi, on the Si site", "Pt in silicides, on a non-metal's site"], "method": "Plane-wave PAW DFT in our DFT code, in a neutral periodic cell of the ideal crystal, of fixed size, at 0 K, with no zero-point energy or spin–orbit coupling. The learned potential PET-MAD-S 1.6 proposed starting structures, and gives none of the values. r²SCAN relaxed them with quicker settings: a 2×2×2 k-mesh, a smearing of 0.2 eV, coarser grids, larger cores for a host's late metals, and plane waves that fade out around 390 eV. r²SCAN's energies are single points at those structures, on a 6×6×6 mesh (interpolated from a coarser one) with that cutoff at 570 eV and a search for lower electronic and magnetic states, and are extrapolated from a smearing of 0.1 eV to none. PBEsol, RPBE and optB86b-vdW gave single points on the coarse mesh, with spin only where r²SCAN has moments and with those structures stretched to each one's own lattice, and take r²SCAN's correction for the mesh.", "search": "The potential found 34 forms and tried 134 paths between them. r²SCAN then made 25 relaxations, screened the saddles that could matter by single points, and made 30 climbing-image elastic bands, from bent starts. No saddle's vibrations were calculated. The search allows one vacancy, within 4.8 Å of the guest, and at most one host atom on a wrong site, so it leaves out clusters of vacancies. This is diffusion through the perfect lattice, while in a real film grain boundaries are often much faster.", "definitions": "The migration barrier is the highest saddle of the lowest path found on which the guest can travel without end, over the defect's lowest form. The pair has to travel as a whole, so the vacancy must also get round the guest, or leave it and come back. A binding energy is positive where the two attract. The activation energies are the highest saddle over the lone guest on its site, with and without the cost of making the vacancy, and hold at low temperature while few guests are paired. But where a vacancy costs less than the binding energy, most guests on these sites are paired in equilibrium, so the one with equilibrium vacancies counts from the pair, and equals the migration barrier. Clusters aren't allowed for. A guest that prefers another sort of site has to pay that difference too. A removed host atom goes to a reservoir at either of two limits. Each is where the host meets that pure element (face-centred cubic Ni; diamond-cubic Si) or, if that comes first, where the other element's vacancies cost nothing. Each method has its own limits, which are named as in r²SCAN. These are outer bounds, which ignore antisites, the host's other compounds and any that the guest would form. A relaxation volume is by how much the defect would swell the crystal at a fixed shape (which the bulk modulus also assumes), and directions are on the conventional cell's three axes.", "known_errors": "Against measurements, the main method's activation energies with equilibrium vacancies, taken at a pure element's chemical potential or midway between the two and not at these records' narrower limits, were 51% off on average (2.25 eV, and at worst 101% too high, for Mo in MoSi₂) for 10 cases in TiC, ZrC, NbC, NiAl, MoSi₂, TiSi₂, CoSi₂ and TiN, and 9 were too high. That misses our mark for the values. The other functionals erred alike. The cell's size and the search's limits explain a part. The rest, which wasn't tested, is probably that real samples are off stoichiometry, and diffuse by clusters of defects or along boundaries. So diffusion in a real film may be many decades faster. The barrier wasn't checked apart from the other terms. In tests, a final mesh 1.6 times as dense moved 9 barriers by 0.01 eV on average (0.4% of their size, and 0.03 eV at most), and 21 vacancies' formation energies by 0.03 eV on average (1.4% of their size, and 0.13 eV at most). Cells of twice the size moved 14 barriers by 0.09 eV on average (3.0% of their size, and 0.39 eV at most), and 12 vacancies' formation energies by 0.07 eV on average (2.3% of their size, and 0.29 eV at most). VASP in our DFT code's place moved 7 barriers by 0.01 eV on average (0.3% of their size, and 0.02 eV at most), and 4 vacancies' formation energies by 0.01 eV on average (0.3% of their size, and 0.02 eV at most). The search can miss a lower path or form. Of 53 routes that a test searched again, twice as hard and with other potentials, 4 ended with a saddle or a resting form over 0.1 eV lower, and 2 with one that much higher, by up to 23% of the barrier. Binding energies are less sure in proportion. The denser mesh moved 7 of them by 0.03 eV on average (9% of their size, and 0.06 eV at most), and the larger cells moved 10 by 0.04 eV (10%, and 0.14 eV at most).", "doubts": ["Some of these results are doubtful; see the notes after them."], "host": {"name": "NiSi", "structure": "MnP type", "space_group": "Pnma (62)", "r²SCAN lattice constants, Å": [5.113, 3.343, 5.57], "r²SCAN bulk modulus, GPa": 182, "supercell": "96 sites, at least 11.14 Å from their images", "formation energy, eV per atom": {"r²SCAN": -0.47, "PBEsol": -0.59, "RPBE": -0.46, "optB86b-vdW": -0.49}, "r²SCAN mean Bader charges, e": {"Ni": -0.52, "Si": 0.52}, "r²SCAN chemical potentials, in eV from the pure elements'": {"Ni-rich": {"Ni": 0.0, "Si": -0.95}, "Si-rich": {"Ni": -0.95, "Si": 0.0}}}, "values": {"migration barrier, eV": {"r²SCAN": 1.38, "PBEsol": 1.62, "RPBE": 1.34, "optB86b-vdW": 1.42}, "vacancy's formation energy, eV": {"against pure Si": {"r²SCAN": 1.65, "PBEsol": 2.08, "RPBE": 1.49}, "Ni-rich": {"r²SCAN": 0.7, "PBEsol": 0.9, "RPBE": 0.56, "optB86b-vdW": 0.76}, "Si-rich": {"r²SCAN": 1.65, "PBEsol": 2.08, "RPBE": 1.49}}, "activation energy with equilibrium vacancies, eV": {"Ni-rich": {"PBEsol": 1.96, "RPBE": 1.61, "optB86b-vdW": 1.84}, "Si-rich": {"r²SCAN": 2.69, "PBEsol": 3.14, "RPBE": 2.54, "optB86b-vdW": 2.82}}, "r²SCAN binding energy of a pair 4.6 Å apart, partly with the quicker settings, eV": -0.25, "the path's highest hop that moves the guest": {"in which": "an atom of Si moves 2.97 Å and the guest moves 1.48 Å", "its top over the lowest pair, eV": {"r²SCAN": 1.38, "PBEsol": 1.62, "RPBE": 1.34, "optB86b-vdW": 1.42}}, "directions": "That barrier is for travel along [0 1 0] or any equivalent. A vacancy that goes further than 4.8 Å from the guest wasn't tried, and might open more directions at that barrier.", "migration barrier in all three dimensions (an upper bound), eV": {"r²SCAN": 1.87, "PBEsol": 2.05, "optB86b-vdW": 1.86}}, "rates": {"about": "Each is log₁₀ of a rate in s⁻¹, as ν exp(−E/kT) with that functional's energy. ν is 1.9 THz, the frequency in a sine-shaped well of the limiting hop's r²SCAN height, length and mass. That leaves out the entropy and the number of equivalent hops, which can add two or more decades, and an error of 0.1 eV is 0.75 decades at 400 °C.", "one pair's passages over the highest saddle": {"100 °C": {"r²SCAN": -6.3, "PBEsol": -9.6, "RPBE": -5.8, "optB86b-vdW": -6.9}, "400 °C": {"r²SCAN": 2.0, "PBEsol": 0.2, "RPBE": 2.2, "optB86b-vdW": 1.7}, "800 °C": {"r²SCAN": 5.8, "PBEsol": 4.7, "RPBE": 6.0, "optB86b-vdW": 5.6}}}, "the lowest form, in r²SCAN": {"form": "The guest is on a site of Ni, 0.16 Å from its centre. Empty or shared site: Si (2.2 Å from the guest). An atom of Ni (2.7 Å from the guest) stands on a site of Si.", "guest's nearest atoms' distances, Å": {"Si": [2.35, 2.37, 2.38, 2.39], "Ni": [2.65, 2.66, 2.68, 2.75, 2.88]}, "guest's Bader charge, e": -1.5, "guest's Bader volume, Å³": 21.6, "guest's moment, μB": 0.0, "relaxation volume, Å³": -1.8, "atoms around the guest (x y z from it, Å)": "Si -1.72 -0.14 -1.60; Si -0.87 -1.85 1.20; Si 1.68 1.55 -0.67; Si 0.88 -0.09 2.22; Ni 1.80 -1.84 -0.63; Ni -2.58 -0.24 0.60; Ni -0.05 1.54 -2.20; Ni 2.65 -0.02 0.75; Ni -0.08 -1.86 -2.20; Ni 0.07 3.15 -0.06"}, "the highest saddle, in r²SCAN": {"on a hop in which": "an atom of Si moves 2.97 Å and the guest moves 1.48 Å", "guest's nearest atoms' distances, Å": {"Si": [2.25, 2.35, 2.77], "Ni": [2.51, 2.53, 2.6, 2.75, 2.85]}, "guest's Bader charge, e": -1.25, "guest's Bader volume, Å³": 20.8, "guest's moment, μB": 0.0, "relaxation volume, Å³": 1.7, "atoms around the guest (x y z from it, Å)": "Si 0.24 -1.33 1.80; Si 1.34 1.81 0.68; Ni 0.55 -1.77 -1.68; Ni -2.20 0.15 1.23; Ni 0.58 1.96 -1.60; Ni -2.05 -1.62 -0.84; Si 1.97 0.07 -1.94; Ni -2.03 1.82 -0.83; Ni 2.85 0.13 1.26; Si -0.39 -3.14 -0.14; Si -1.13 1.95 2.46; Ni -0.79 -0.02 3.25; Si -0.47 3.46 -0.23"}, "path": {"about": "Energies here are r²SCAN's with the quicker settings, over form A, which is the lowest with the final ones. These hops can be repeated without end, and each round advances the guest by 1.67 Å along [0 1 0] on average.", "forms": {"A": {"energy, eV": 0.0, "form": "The guest is on a site of Ni, 0.16 Å from its centre. Empty or shared site: Si (2.2 Å from the guest). An atom of Ni (2.7 Å from the guest) stands on a site of Si."}, "B": {"energy, eV": 0.11, "form": "The guest is on a site of Ni, 0.04 Å from its centre. Empty or shared site: Si (2.4 Å from the guest). An atom of Ni (2.6 Å from the guest) stands on a site of Si."}, "C": {"energy, eV": 0.73, "form": "The guest is on a site of Ni, 0.21 Å from its centre. Empty or shared sites: Si (2.5 Å from the guest), Si (2.5 Å from the guest). An atom of Ni (2.7 Å from the guest) stands on a site of Si. An atom of Si lies off the sites, 2.25 Å from the guest."}, "D": {"energy, eV": 0.29, "form": "The guest is on a site of Ni, 0.13 Å from its centre. Empty or shared site: Si (2.2 Å from the guest). An atom of Ni (2.5 Å from the guest) stands on a site of Si."}, "E": {"energy, eV": 0.73, "form": "The guest lies off the sites, 0.79 Å from the nearest. Empty or shared sites: Si (0.8 Å from the guest), Ni (1.5 Å from the guest). An atom of Ni (2.6 Å from the guest) stands on a site of Si."}, "F": {"energy, eV": 0.63, "form": "The guest lies off the sites, 0.79 Å from the nearest. Empty or shared sites: Si (0.8 Å from the guest), Ni (1.5 Å from the guest), Si (2.6 Å from the guest). An atom of Ni (2.7 Å from the guest) lies off the sites, 2.18 Å from an atom of Si."}, "G": {"energy, eV": 0.49, "form": "The guest is on a site of Si, 0.31 Å from its centre. Empty site: Si (2.9 Å from the guest)."}, "H": {"energy, eV": 0.97, "form": "The guest is on a site of Si, 0.54 Å from its centre. Empty or shared site: Ni (1.8 Å from the guest). An atom of Ni (2.6 Å from the guest) stands on a site of Si."}, "I": {"energy, eV": 0.87, "form": "The guest is on a site of Si, 0.53 Å from its centre. Empty or shared sites: Ni (1.8 Å from the guest), Si (3.0 Å from the guest). An atom of Ni (2.7 Å from the guest) lies off the sites, 2.2 Å from an atom of Si."}, "J": {"energy, eV": 0.9, "form": "The guest lies off the sites, 1.18 Å from the nearest. Empty or shared sites: Si (1.2 Å from the guest), Ni (1.2 Å from the guest), Si (1.9 Å from the guest). An atom of Ni (2.7 Å from the guest) lies off the sites, 2.12 Å from an atom of Si."}, "K": {"energy, eV": 0.68, "form": "The guest is on a site of Si, 0.39 Å from its centre. Empty site: Si (2.3 Å from the guest)."}}, "hops": [{"from": "A", "to": "B", "in which": "an atom of Si moves 2.58 Å", "top, eV": 1.33}, {"from": "B", "to": "C", "in which": "an atom of Si moves 1.58 Å", "top, eV": 0.87}, {"from": "C", "to": "D", "in which": "an atom of Si moves 1.59 Å", "top, eV": 0.97}, {"from": "D", "to": "E", "in which": "the guest moves 1.41 Å", "top, eV": 0.86}, {"from": "E", "to": "F", "in which": "an atom of Ni moves 1.51 Å", "top, eV": 0.92}, {"from": "F", "to": "G", "in which": "an atom of Ni moves 1.55 Å", "top, eV": 0.84}, {"from": "G", "to": "F", "in which": "an atom of Ni moves 1.55 Å", "top, eV": 0.84}, {"from": "F", "to": "E", "in which": "an atom of Ni moves 1.51 Å", "top, eV": 0.92}, {"from": "E", "to": "D", "in which": "the guest moves 1.41 Å", "top, eV": 0.86}, {"from": "D", "to": "C", "in which": "an atom of Si moves 1.59 Å", "top, eV": 0.97}, {"from": "C", "to": "B", "in which": "an atom of Si moves 1.58 Å", "top, eV": 0.87}, {"from": "B", "to": "H", "in which": "the guest moves 1.82 Å", "top, eV": 1.24}, {"from": "H", "to": "I", "in which": "an atom of Ni moves 1.15 Å", "top, eV": 1.01}, {"from": "I", "to": "J", "in which": "an atom of Si moves 2.97 Å and the guest moves 1.48 Å", "top, eV": 1.38}, {"from": "J", "to": "K", "in which": "an atom of Ni moves 1.49 Å", "top, eV": 1.12}, {"from": "K", "to": "K", "in which": "the guest moves 2.0 Å", "top, eV": 0.77}, {"from": "K", "to": "J", "in which": "an atom of Ni moves 1.49 Å", "top, eV": 1.12}, {"from": "J", "to": "I", "in which": "an atom of Si moves 2.97 Å and the guest moves 1.48 Å", "top, eV": 1.38}, {"from": "I", "to": "H", "in which": "an atom of Ni moves 1.15 Å", "top, eV": 1.01}, {"from": "H", "to": "B", "in which": "the guest moves 1.82 Å", "top, eV": 1.24}, {"from": "B", "to": "A", "in which": "an atom of Si moves 2.58 Å", "top, eV": 1.33}]}, "notes_on_the_results": {"doubts": ["In r²SCAN the guest and a vacancy on the Si sites still repel by 0.25 eV when 4.6 Å apart. If that comes from the cell's size, that site's solution, binding and activation energies are off by up to as much.", "The host's atoms are arranged otherwise in the lowest pair than round the lone vacancy. The other methods take r²SCAN's choice for each, which may itself make their binding energies differ."]}, "run_times": ["r²SCAN relaxation of the perfect supercell, in our DFT code (96 atoms): 26 s on 16 vCPUs (AMD EPYC).", "r²SCAN single points at the full cutoff, on the fine mesh with a search for lower electronic states, and on the coarse mesh, in our DFT code, 10 runs (95 to 96 atoms): 981 to 1,648 s each on 16 vCPUs (AMD EPYC).", "single points in PBEsol, RPBE, optB86b-vdW, in our DFT code, 4 runs (95 to 96 atoms): 137 to 883 s each on 8 vCPUs (AMD EPYC, Intel Xeon).", "relaxations of a reference crystal or molecule in each functional, in our DFT code, 8 runs (1 to 8 atoms): 11 to 144 s each on 8 vCPUs (AMD EPYC).", "a search for forms and paths with the learned potential PET-MAD-S 1.6, which only proposes structures (95 atoms): 1,821 s on 8 vCPUs (AMD EPYC).", "a stretch of the search for the lowest path, which is many r²SCAN relaxations and elastic bands, in our DFT code, 2 runs (95 atoms): 1,948 to 2,848 s each on 16 vCPUs (AMD EPYC).", "a search for single sites' forms with the learned potential PET-MAD-S 1.6, which only proposes structures, 2 runs (95 to 96 atoms): 91 to 268 s each on 4 vCPUs (AMD EPYC, Intel Xeon).", "r²SCAN relaxations of one site, in our DFT code, 2 runs (95 to 96 atoms): 52 to 129 s each on 8 vCPUs (AMD EPYC)."]}